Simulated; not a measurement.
{"formula": "VRuRhGe", "space_group": "I-4m2", "property": "relaxed structure and formation energy", "method": {"name": "r²SCAN", "program": "dft", "known_error": "On magnetic metals in our tests, it missed measured formation enthalpies by 0.08 eV per atom and volumes by 2% on average. Its competing phases and elements may have used any of our builds. Put on one zero, their energies agreed within 0.13 meV per atom in nine of ten, but about one magnetic run in fifty ended in another state."}, "notes": ["A learned potential took the relaxation's first steps, and DFT finished it. No distortion of lower symmetry was looked for, except any that an order of spins or orbitals brings, so the crystal may be unstable against one.", "The hull is built from a list of measured and predicted phases of these elements, in the same method. Most of those were relaxed by a learned potential and then loosely by DFT, which in a few left the potential's cell as it was.", "In our tests the cohesive energies of 22 transition metals missed by 0.4 eV per atom on average, and a compound carries its elements' errors in proportion.", "The states at the Fermi level are averaged over about 0.1 eV.", "The formation energy is relative to bcc V, hcp Ru, fcc Rh and diamond Ge.", "Our list of phases has no other structure of this formula, so none was compared."], "caution": "Some of these results are doubtful; see the notes after them.", "values": {"formation_energy_eV_per_atom": -0.426, "energy_above_hull_meV_per_atom": 51, "cohesive_energy_eV_per_atom": 5.5, "band_gap_eV": 0.0, "states_at_fermi_level_per_eV_per_atom": 0.56, "unenhanced_sommerfeld_coefficient_mJ_per_K2_per_mol_of_atoms": 1.32, "density_g_per_cm3": 10.02, "volume_Å3_per_atom": 13.57, "magnetic_order": "ferromagnetic", "kind_of_order_is_decided_in_this_method": true, "net_moment_μB_per_formula_unit": 0.51, "dimensions_of_bonding": 3, "is_polar": false, "nearest_neighbours_Å": {"Ru–Ge": 2.63, "V–Rh": 2.63, "V–Ru": 2.63}, "neighbours": {"V": "4 Ru at 2.63 Å, 4 Rh at 2.63 Å and 4 Ge at 2.81 Å [cuboctahedron]", "Ru": "4 V at 2.63 Å, 4 Ge at 2.63 Å and 4 Rh at 2.81 Å [cuboctahedron]", "Rh": "4 V at 2.63 Å, 4 Ge at 2.63 Å and 4 Ru at 2.81 Å [cuboctahedron]", "Ge": "4 Ru at 2.63 Å, 4 Rh at 2.63 Å and 4 V at 2.81 Å [cuboctahedron]"}, "shortest_distances_of_other_pairs_Å": {"V–V": 3.97, "Ru–Ru": 3.97, "Rh–Rh": 3.97, "Ge–Ge": 3.97}, "lowest_mixture_of_other_formulas": [{"formula": "Rh2VGe", "space_group": "I4/mmm", "share_of_atoms": 0.5, "formation_energy_eV_per_atom": -0.535, "structure_is_by_analogy": true}, {"formula": "Ru2VGe", "space_group": "Fm-3m", "share_of_atoms": 0.5, "formation_energy_eV_per_atom": -0.42, "structure_is_from": "the Materials Project"}], "energy_above_that_mixture_meV_per_atom": 51}, "structure": {"cell": {"a": 3.971, "c": 6.885}, "sites": [["V", "2a", 0, 0, 0], ["Ru", "2c", 0, 0.5, 0.25], ["Rh", "2d", 0, 0.5, 0.75], ["Ge", "2b", 0, 0, 0.5]], "relaxed_in": "r²SCAN", "before_relaxation": {"source": "a calculated one from the Alexandria database", "space_group": "I-4m2", "cell": {"a": 3.997, "c": 6.945}, "sites": [["V", "2a", 0, 0, 0], ["Ru", "2c", 0, 0.5, 0.25], ["Rh", "2d", 0, 0.5, 0.75], ["Ge", "2b", 0, 0, 0.5]]}}, "notes_on_the_results": {"notes": ["DFT often gives a metal weak moments that the real one lacks, so this one's may not be real.", "In its magnetic order, a distortion shifts atoms by up to 0.10 Å, which is averaged out in the structure that is given."]}, "run_times": {"relaxation_and_ground_state": ["The learned potential PET-OMat, first guess at the structure, which DFT may not use (4 atoms): 7 s on 4 vCPUs (Intel Xeon).", "r²SCAN single point, 7 runs: from 6 s (4 atoms, 800 k-points, light settings) to 63 s (16 atoms, 200 k-points, spin-polarised, light settings) on 4 vCPUs (AMD EPYC), summing to 2.4 min.", "r²SCAN single point, 2 runs (8 atoms, spin-polarised): 33 s (1,944 k-points) and 34 s (500 k-points, light settings) on 16 vCPUs (AMD EPYC).", "r²SCAN relaxation (4 atoms, 800 k-points, spin-polarised, 5 steps): 27 s on 4 vCPUs (AMD EPYC).", "r²SCAN relaxation, 3 runs: from 14 s (4 atoms, 3,888 k-points, 5 steps) to 32 s (8 atoms, 384 k-points, spin-polarised, 10 steps) on 16 vCPUs (AMD EPYC), summing to 68 s.", "r²SCAN single point (8 atoms, 432 k-points, spin-polarised, light settings): 78 s on 4 vCPUs (AMD EPYC).", "r²SCAN single point with band energies (8 atoms, 1,944 k-points, bands at 205 k-points, spin-polarised): 57 s on 16 vCPUs (AMD EPYC).", "Together these used 68 vCPU-minutes."]}}